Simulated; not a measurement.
{"material": "amorphous Ba₀.₆Ta₀.₄O₁.₆ on monolayer MoSe₂", "family": "amorphous insulators on monolayer channels", "design": {"channel": "MoSe2", "host": "Ba", "guest": "Ta", "share": 0.4, "nitrogen": 0}, "what": "one periodic stack of amorphous Ba₀.₆Ta₀.₄O₁.₆ and monolayer MoSe₂, with two interfaces", "formula": "Ba27Mo12Ta18H8O76Se24", "method": "A stack is periodic, with one perfect trigonal prismatic sheet of 12 formula units between the two faces of a film of the insulator. The film was melted and quenched alone by the learned potential PET-MAD, with every mass set to 25 u, and four hydrogens on each face, which extra anions balance (two H₂O in an oxide). Restraints kept it within 21 Å, the anions apart, and each hydrogen on an anion near its face. That potential, with D3's dispersion, laid the sheet on the film and set the stack's height. Then r²SCAN+rVV10 relaxed its atoms for up to about eight steps at Γ, and r²SCAN at one other k-point lined up the sheet and the film's middle by the potentials at their atoms. The insulator's edges are medians over 6 cells of the glass alone, which PET-MAD quenched and r²SCAN relaxed. They are from PBE0 with 1/ε∞ of exact exchange, in one snapshot of PET-MAD's zero-point and 300 K vibrations. The sheet is cut from the 2H crystal, as r²SCAN+rVV10 relaxes that. Its edges are the free sheet's in HSE06, each moved as spin–orbit coupling moves r²SCAN's. The code is our DFT code, but for the crystal, the spin–orbit shifts and the glass's ε∞, which are VASP's.", "check_against_measurements": {"summary": "This method failed its check, against 20 barriers for holes by photoemission on MoS₂ and WS₂ of one or more layers. A change of insulator was 1.31 eV off (root mean square), where 0.5 was allowed and predicting no change gives 1.28. The values were 1.0 eV off, and the worst, one each of TiO₂ and ZnO, 2.5 eV. Three changes of channel on silica were 0.95 eV off, against 0.57. Six conduction edges by internal photoemission were from 0.4 eV too low to 1.4 eV too high. These figures are from before hydrogen was tethered to the anions in the melt. The channel's gap, which the barrier for electrons subtracts, is unchecked, as are the density, the permittivity and the bonds.", "properties": {}}, "caveats": ["The barriers rest on the dipoles of the film's faces, which the potential and the assumed amount of hydrogen set, and the standard errors leave that out. The potential feels no long-range field, and nothing keeps a film unpolarised. So a stack's barriers are for the film's middle, between faces whose own can differ by 2 eV. An insulator that is grown on a sheet may meet it quite differently, and its screening of the sheet's gap isn't included.", "A stack has a gap if r²SCAN gives it over 0.3 eV at its one k-point. The others are averaged in, and the mean is unsound if they are the majority.", "By our own rule, a cell is partly crystallised if its cations' strongest Bragg peak is over half a perfect crystal's. Glassy ones have 0.15 to 0.4 of it, and some lie between.", "The hybrid's gaps of these glasses can miss those of real films by about 2 eV either way. Silica's is 9.9 eV against a measured 8.9 (Afanas'ev and Stesmans, 2000).", "The quick quench leaves defects in some films, such as molecules of water, or silicon with under four anions."], "this_stack": {"electron_barrier_ev": 2.522, "hole_barrier_ev": 1.587, "r2scan_gap_at_one_k_point_ev": 1.012}, "mean_of_all_stacks": {"electron_barrier_ev": 3.203, "hole_barrier_ev": 0.907, "percent_with_a_gap": 100.0}, "partly_crystallised": false, "strongest_bragg_peak_of_the_cations": 0.237, "closest_pair_across_without_hydrogen": {"atoms": "Se–O", "angstrom": 3.1}, "hydrogens_on_no_anion": 0, "oxygens_with_two_or_more_hydrogens": 0, "quench_ps": 15.0, "structure_from_learned_potential": {"lattice_angstrom": [[11.46, 0.0, 0.0], [-5.73, 9.924, 0.0], [0.0, 0.0, 27.048]], "sites_fractional": [["Mo", 0.1905, 0.6931, 0.0616], ["Se", 0.8572, 0.358, 0.0007], ["Se", 0.8576, 0.3599, 0.1224], ["Mo", 0.3548, 0.023, 0.0623], ["Se", 0.0238, 0.6915, 0.9997], ["Se", 0.0226, 0.6917, 0.1224], ["Mo", 0.1898, 0.1917, 0.0624], ["Se", 0.8567, 0.8591, 1.0], ["Se", 0.8581, 0.8614, 0.1211], ["Mo", 0.3568, 0.5256, 0.0625], ["Se", 0.0243, 0.1925, 0.0009], ["Se", 0.0227, 0.1925, 0.1233], ["Mo", 0.5228, 0.8591, 0.0623], ["Se", 0.1912, 0.5258, 0.0009], ["Se", 0.1898, 0.5265, 0.1229], ["Mo", 0.5215, 0.358, 0.0617], ["Se", 0.1904, 0.0258, 0.0003], ["Se", 0.1892, 0.0247, 0.1232], ["Mo", 0.6897, 0.6929, 0.0611], ["Se", 0.3553, 0.3585, 0.0012], ["Se", 0.356, 0.3585, 0.1236], ["Mo", 0.8565, 0.0265, 0.0614], ["Se", 0.5219, 0.692, 0.0007], ["Se", 0.5244, 0.6928, 0.1234], ["Mo", 0.6903, 0.1913, 0.0624], ["Se", 0.3569, 0.8586, 0.0007], ["Se", 0.3561, 0.858, 0.1236], ["Mo", 0.8575, 0.5259, 0.0609], ["Se", 0.5213, 0.1905, 0.0022], ["Se", 0.5227, 0.1913, 0.1228], ["Mo", 0.0241, 0.8587, 0.061], ["Se", 0.689, 0.5248, 0.0], ["Se", 0.6898, 0.525, 0.1212], ["Mo", 0.0244, 0.3592, 0.0619], ["Se", 0.6894, 0.0255, 0.0012], ["Se", 0.6906, 0.0257, 0.1235], ["Ba", 0.7569, 0.2837, 0.7304], ["O", 0.257, 0.0112, 0.5638], ["Ta", 0.7008, 0.4205, 0.6074], ["Ta", 0.4137, 0.1905, 0.8003], ["O", 0.2074, 0.1467, 0.8036], ["O", 0.7827, 0.724, 0.506], ["O", 0.7442, 0.6196, 0.7447], ["O", 0.7818, 0.6002, 0.3538], ["O", 0.8562, 0.4094, 0.3428], ["Ta", 0.714, 0.2757, 0.381], ["Ba", 0.2322, 0.8551, 0.4079], ["O", 0.5986, 0.6458, 0.4065], ["O", 0.1325, 0.5223, 0.8792], ["O", 0.7438, 0.7656, 0.6514], ["Ta", 0.747, 0.7404, 0.5723], ["Ba", 0.0954, 0.8855, 0.7771], ["O", 0.185, 0.3763, 0.2261], ["Ba", 0.5936, 0.2001, 0.5072], ["O", 0.1255, 0.3296, 0.5982], ["O", 0.0569, 0.1047, 0.5272], ["O", 0.3977, 0.363, 0.3866], ["Ba", 0.5024, 0.082, 0.2779], ["Ta", 0.2861, 0.7327, 0.2875], ["Ta", 0.8041, 0.6482, 0.6809], ["Ba", 0.9402, 0.0333, 0.668], ["O", 0.2955, 0.7548, 0.7771], ["O", 0.0453, 0.8071, 0.3402], ["Ta", 0.1917, 0.2489, 0.747], ["O", 0.6819, 0.0444, 0.5328], ["O", 0.2461, 0.41, 0.7894], ["O", 0.8372, 0.6452, 0.5953], ["O", 0.8263, 0.9368, 0.5729], ["Ba", 0.0567, 0.4063, 0.4006], ["Ta", 0.8499, 0.066, 0.5216], ["O", 0.9059, 0.8864, 0.8414], ["Ba", 0.2466, 0.27, 0.2955], ["O", 0.4257, 0.8374, 0.3309], ["O", 0.7594, 0.0463, 0.2555], ["O", 0.0179, 0.6947, 0.8402], ["O", 0.601, 0.253, 0.7982], ["O", 0.7769, 0.9191, 0.3478], ["O", 0.458, 0.5202, 0.8896], ["O", 0.356, 0.1594, 0.4648], ["Ba", 0.4985, 0.4983, 0.4893], ["O", 0.1742, 0.3281, 0.4598], ["O", 0.8051, 0.3051, 0.4409], ["O", 0.0055, 0.1928, 0.7444], ["O", 0.8586, 0.41, 0.5716], ["O", 0.7158, 0.2587, 0.2276], ["Ba", 0.7256, 0.6323, 0.8491], ["O", 0.2674, 0.3772, 0.6924], ["O", 0.8954, 0.1979, 0.8767], ["Ba", 0.8826, 0.8334, 0.4127], ["O", 0.1061, 0.927, 0.4709], ["O", 0.6382, 0.425, 0.5427], ["O", 0.3003, 0.0867, 0.3566], ["Ba", 0.7638, 0.9914, 0.8119], ["O", 0.1594, 0.0969, 0.7024], ["Ba", 0.1403, 0.7775, 0.6196], ["Ta", 0.9745, 0.3612, 0.6058], ["Ta", 0.1608, 0.3114, 0.5269], ["O", 0.3499, 0.9439, 0.6759], ["O", 0.5643, 0.6593, 0.5662], ["Ta", 0.9808, 0.5235, 0.8542], ["Ba", 0.3681, 0.2052, 0.6522], ["O", 0.303, 0.2779, 0.5406], ["O", 0.0865, 0.5191, 0.6394], ["Ta", 0.8723, 0.0754, 0.3081], ["O", 0.5994, 0.479, 0.6452], ["O", 0.9563, 0.261, 0.5311], ["Ba", 0.6015, 0.9173, 0.4094], ["O", 0.8274, 0.4613, 0.8933], ["Ta", 0.9584, 0.619, 0.339], ["O", 0.9825, 0.7808, 0.6885], ["Ba", 0.5787, 0.9791, 0.6256], ["O", 0.5698, 0.2949, 0.3398], ["O", 0.8347, 0.0109, 0.4582], ["O", 0.936, 0.4355, 0.7929], ["O", 0.5317, 0.1214, 0.4122], ["O", 0.4171, 0.7485, 0.6923], ["O", 0.5337, 0.5228, 0.3064], ["O", 0.8623, 0.2195, 0.6453], ["O", 0.5984, 0.7399, 0.812], ["O", 0.002, 0.2565, 0.3253], ["O", 0.4144, 0.3054, 0.7485], ["O", 0.3628, 0.0152, 0.7758], ["Ba", 0.9794, 0.3951, 0.2497], ["O", 0.7639, 0.706, 0.2245], ["Ba", 0.6081, 0.7652, 0.2711], ["Ba", 0.8782, 0.5558, 0.4914], ["O", 0.2641, 0.8587, 0.2535], ["O", 0.6204, 0.393, 0.424], ["Ta", 0.2067, 0.0726, 0.5112], ["O", 0.1345, 0.6009, 0.3237], ["O", 0.3563, 0.6603, 0.2455], ["O", 0.5796, 0.9593, 0.8817], ["O", 0.0034, 0.0428, 0.2824], ["O", 0.6031, 0.2338, 0.6176], ["O", 0.4183, 0.2176, 0.8679], ["Ta", 0.2937, 0.6934, 0.5204], ["O", 0.4093, 0.2283, 0.2392], ["Ta", 0.4271, 0.2129, 0.3968], ["Ba", 0.4962, 0.5747, 0.745], ["Ba", 0.3606, 0.5558, 0.6274], ["O", 0.129, 0.6795, 0.5216], ["O", 0.3738, 0.7881, 0.5767], ["Ta", 0.5909, 0.5081, 0.3692], ["Ba", 0.0317, 0.8554, 0.2444], ["O", 0.2735, 0.5188, 0.5292], ["O", 0.824, 0.4885, 0.6679], ["Ba", 0.6699, 0.4497, 0.2466], ["Ba", 0.143, 0.5216, 0.7377], ["Ba", 0.6456, 0.2167, 0.887], ["O", 0.7235, 0.1345, 0.3508], ["Ta", 0.411, 0.8883, 0.7315], ["O", 0.0156, 0.6184, 0.4079], ["O", 0.9379, 0.5995, 0.2686], ["Ba", 0.398, 0.7052, 0.8621], ["O", 0.3783, 0.7756, 0.4621], ["Ba", 0.1792, 0.3108, 0.8735], ["O", 0.6006, 0.0041, 0.733], ["H", 0.3817, 0.2152, 0.2051], ["H", 0.2574, 0.4677, 0.2212], ["H", 0.7581, 0.7232, 0.19], ["H", 0.7311, 0.184, 0.2216], ["H", 0.6218, 0.9532, 0.9115], ["H", 0.8813, 0.1688, 0.9106], ["H", 0.4595, 0.446, 0.9057], ["H", 0.9702, 0.9177, 0.868]]}, "structure_after_r2scan": {"lattice_angstrom": [[11.46, 0.0, 0.0], [-5.73, 9.924, 0.0], [0.0, 0.0, 27.048]], "sites_fractional": [["Mo", 0.2141, 0.7182, 0.0609], ["Se", 0.8823, 0.3844, 0.9992], ["Se", 0.8811, 0.3864, 0.1221], ["Mo", 0.3792, 0.05, 0.0616], ["Se", 0.0476, 0.7181, 0.9987], ["Se", 0.0462, 0.7166, 0.122], ["Mo", 0.2135, 0.2182, 0.0626], ["Se", 0.8803, 0.8854, 0.9991], ["Se", 0.8809, 0.8865, 0.1216], ["Mo", 0.3799, 0.551, 0.0617], ["Se", 0.0484, 0.2189, 0.0005], ["Se", 0.0458, 0.2181, 0.1236], ["Mo", 0.5465, 0.8851, 0.0613], ["Se", 0.2146, 0.5514, 0.9997], ["Se", 0.2137, 0.5524, 0.1231], ["Mo", 0.5448, 0.3848, 0.0607], ["Se", 0.2137, 0.0524, 0.0], ["Se", 0.2126, 0.0496, 0.1232], ["Mo", 0.7132, 0.7183, 0.0605], ["Se", 0.3777, 0.384, 0.9999], ["Se", 0.3803, 0.3854, 0.1238], ["Mo", 0.8804, 0.0524, 0.061], ["Se", 0.5453, 0.7175, 0.9995], ["Se", 0.5475, 0.7189, 0.1227], ["Mo", 0.7144, 0.2192, 0.0614], ["Se", 0.3802, 0.8848, 0.9995], ["Se", 0.3801, 0.884, 0.1231], ["Mo", 0.8806, 0.5511, 0.0599], ["Se", 0.5449, 0.2177, 0.0008], ["Se", 0.5468, 0.2184, 0.1225], ["Mo", 0.0467, 0.8842, 0.0607], ["Se", 0.7124, 0.551, 0.9987], ["Se", 0.7136, 0.5505, 0.1209], ["Mo", 0.0483, 0.3855, 0.0616], ["Se", 0.7134, 0.0521, 0.0001], ["Se", 0.7137, 0.0524, 0.1228], ["Ba", 0.7542, 0.2722, 0.7306], ["O", 0.2479, 0.0017, 0.5644], ["Ta", 0.694, 0.4083, 0.6084], ["Ta", 0.4106, 0.1865, 0.8013], ["O", 0.2045, 0.1403, 0.8051], ["O", 0.7698, 0.7137, 0.5076], ["O", 0.7394, 0.6087, 0.7456], ["O", 0.7675, 0.5933, 0.3499], ["O", 0.8509, 0.4087, 0.3418], ["Ta", 0.7097, 0.2749, 0.3811], ["Ba", 0.2213, 0.8517, 0.4081], ["O", 0.5866, 0.6399, 0.4041], ["O", 0.1259, 0.5139, 0.883], ["O", 0.7344, 0.7533, 0.6533], ["Ta", 0.7385, 0.7318, 0.5746], ["Ba", 0.0939, 0.8779, 0.7775], ["O", 0.1822, 0.3754, 0.221], ["Ba", 0.5804, 0.1882, 0.5076], ["O", 0.1266, 0.3289, 0.5953], ["O", 0.0476, 0.0936, 0.5289], ["O", 0.3861, 0.3525, 0.3862], ["Ba", 0.5013, 0.0814, 0.2776], ["Ta", 0.2804, 0.7338, 0.2879], ["Ta", 0.799, 0.6373, 0.6817], ["Ba", 0.9311, 0.0195, 0.6707], ["O", 0.2893, 0.7478, 0.7783], ["O", 0.032, 0.8062, 0.3397], ["Ta", 0.1843, 0.2405, 0.7483], ["O", 0.673, 0.0366, 0.5337], ["O", 0.2419, 0.4034, 0.7907], ["O", 0.8301, 0.6367, 0.5965], ["O", 0.8158, 0.9281, 0.5755], ["Ba", 0.0515, 0.4104, 0.3997], ["Ta", 0.8408, 0.0565, 0.5232], ["O", 0.9038, 0.8801, 0.8395], ["Ba", 0.2418, 0.2688, 0.2938], ["O", 0.4218, 0.8383, 0.3307], ["O", 0.7469, 0.0428, 0.257], ["O", 0.0062, 0.6775, 0.838], ["O", 0.5982, 0.2487, 0.7977], ["O", 0.7748, 0.9201, 0.3485], ["O", 0.4456, 0.4995, 0.8928], ["O", 0.3383, 0.133, 0.4609], ["Ba", 0.5001, 0.4985, 0.4902], ["O", 0.1449, 0.3059, 0.4568], ["O", 0.8004, 0.309, 0.4411], ["O", 0.9984, 0.1832, 0.7471], ["O", 0.8537, 0.4018, 0.5735], ["O", 0.7184, 0.2627, 0.2264], ["Ba", 0.7274, 0.6238, 0.8485], ["O", 0.2571, 0.3662, 0.6935], ["O", 0.8884, 0.179, 0.8795], ["Ba", 0.8696, 0.8241, 0.414], ["O", 0.0891, 0.9097, 0.4729], ["O", 0.632, 0.4138, 0.5436], ["O", 0.2994, 0.081, 0.3525], ["Ba", 0.7555, 0.9795, 0.8117], ["O", 0.1518, 0.0869, 0.7048], ["Ba", 0.1342, 0.7648, 0.6191], ["Ta", 0.9709, 0.3518, 0.606], ["Ta", 0.1522, 0.3015, 0.5238], ["O", 0.3407, 0.9349, 0.6775], ["O", 0.5561, 0.6515, 0.5683], ["Ta", 0.9739, 0.5102, 0.8559], ["Ba", 0.3627, 0.1917, 0.6554], ["O", 0.2962, 0.2672, 0.5331], ["O", 0.0813, 0.5084, 0.6408], ["Ta", 0.8654, 0.076, 0.3083], ["O", 0.5927, 0.4666, 0.6464], ["O", 0.9477, 0.2512, 0.532], ["Ba", 0.5957, 0.9173, 0.4101], ["O", 0.8199, 0.4506, 0.8948], ["Ta", 0.9476, 0.6179, 0.3384], ["O", 0.9772, 0.7717, 0.689], ["Ba", 0.5722, 0.9638, 0.6262], ["O", 0.5657, 0.2922, 0.3393], ["O", 0.8236, 0.9996, 0.46], ["O", 0.9296, 0.4129, 0.7968], ["O", 0.5297, 0.1198, 0.4112], ["O", 0.4101, 0.7406, 0.6928], ["O", 0.5166, 0.5097, 0.3053], ["O", 0.8623, 0.2091, 0.6459], ["O", 0.5941, 0.7281, 0.8122], ["O", 0.999, 0.2582, 0.3242], ["O", 0.4084, 0.2981, 0.7492], ["O", 0.362, 0.0109, 0.7776], ["Ba", 0.9788, 0.3978, 0.2503], ["O", 0.7578, 0.71, 0.2252], ["Ba", 0.5995, 0.7596, 0.2763], ["Ba", 0.8725, 0.5501, 0.4933], ["O", 0.2609, 0.859, 0.2523], ["O", 0.6103, 0.3893, 0.4231], ["Ta", 0.1946, 0.0593, 0.5112], ["O", 0.1289, 0.6064, 0.3255], ["O", 0.3482, 0.6549, 0.2479], ["O", 0.5748, 0.9437, 0.8847], ["O", 0.9951, 0.0446, 0.28], ["O", 0.5969, 0.222, 0.6186], ["O", 0.4222, 0.2234, 0.8688], ["Ta", 0.289, 0.6836, 0.5195], ["O", 0.4077, 0.2274, 0.2381], ["Ta", 0.4182, 0.204, 0.3955], ["Ba", 0.4908, 0.5656, 0.7441], ["Ba", 0.3503, 0.5445, 0.6275], ["O", 0.1209, 0.6606, 0.5225], ["O", 0.3647, 0.7746, 0.577], ["Ta", 0.5775, 0.4992, 0.3681], ["Ba", 0.0276, 0.8575, 0.2448], ["O", 0.272, 0.509, 0.524], ["O", 0.8183, 0.4778, 0.6689], ["Ba", 0.666, 0.4511, 0.2464], ["Ba", 0.1371, 0.5139, 0.7391], ["Ba", 0.643, 0.2043, 0.8853], ["O", 0.7252, 0.1358, 0.3519], ["Ta", 0.4047, 0.8796, 0.7321], ["O", 0.0004, 0.618, 0.4075], ["O", 0.9351, 0.6005, 0.2675], ["Ba", 0.3931, 0.6893, 0.8625], ["O", 0.3706, 0.7767, 0.4622], ["Ba", 0.1696, 0.3003, 0.874], ["O", 0.5943, 0.9954, 0.7335], ["H", 0.3768, 0.2104, 0.2044], ["H", 0.2548, 0.4684, 0.2202], ["H", 0.7519, 0.7392, 0.1924], ["H", 0.7309, 0.185, 0.2238], ["H", 0.6254, 0.9391, 0.9124], ["H", 0.8693, 0.1413, 0.9125], ["H", 0.4509, 0.4174, 0.8923], ["H", 0.9688, 0.9272, 0.8652]]}, "definitions": "The barrier for holes is the channel's valence edge less the insulator's, and that for electrons is the insulator's conduction edge less the channel's. By our own rule, the glass's valence edge passes over one filled level for every 20 anions, which in oxides usually puts it 0.2 to 0.7 eV under the highest, and with nitrogen can put it further. Its conduction edge passes over up to as many empty levels that are spread over fewer than ten atoms.", "run_times": ["r²SCAN and HSE06 on the channel in our DFT code, 2 runs (3 to 12 atoms): 10 to 58 s each on 16 vCPUs (AMD EPYC).", "melt, quench and vibrations of the glass with PET-MAD, 6 runs (91 atoms): 1,327 to 1,896 s each on 4 vCPUs (AMD EPYC).", "r²SCAN relaxation of the glass in our DFT code, 6 runs (91 atoms): 195 to 1,430 s each on 16 vCPUs (AMD EPYC, Intel Xeon).", "levels of the glass in our DFT code, once with HSE06 and twice with dielectric-dependent PBE0, 6 runs (91 atoms): 225 to 419 s each on 16 vCPUs (AMD EPYC).", "melt and quench of the film with PET-MAD, 16 runs (129 atoms): 1,557 to 2,532 s each on 4 vCPUs (AMD EPYC).", "relaxation of the sheet on the film with PET-MAD and D3, 16 runs (165 atoms): 388 to 920 s each on 4 vCPUs (AMD EPYC).", "r²SCAN+rVV10 relaxation of the stack in our DFT code, 16 runs (165 atoms): 110 to 252 s each on 16 vCPUs (AMD EPYC, Intel Xeon)."]}